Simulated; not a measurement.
{"material": "GdB₆ on InGaP₂(001)", "family": "metallic compounds on III–V and II–VI semiconductors", "design": {"semiconductor": "InGaP2", "face": "(001)", "contact": "GdB6"}, "name": "GdB₆ on InGaP₂(001)", "semiconductor": "InGaP2", "semiconductor_face": "(001)", "contact": "GdB6", "contact_structure": "relaxed from COD 1009053", "contact_space_group": "Pm-3m", "spin": "none, so any magnetic order is left out", "terminating_element": null, "segregated_element": null, "method": "Periodic cells of alternating semiconductor and contact, each with two interfaces and its own orientation of the contact, which takes the strain. The learned potential PET-MAD chose each cell's endings and arrangement. Our DFT code then relaxed all but the semiconductor's middle in r²SCAN (PAW, 480 eV). A barrier joins r²SCAN's Fermi level to the bulk's HSE06 band edges through the electrostatic potential in that middle, with spin–orbit coupling in the valence edge. It and the interface energy are means of the cell's two interfaces. The interface energy is against the bulk semiconductor and the strained contact, whose strain energy is the learned potential's, at the chemical potentials given, which are in the middle of any range that is left free, and against the pure element for any added atoms. That with no reservoir has each cell at the potentials that favour it least, of those that the two crystals allow with the difference between the two mixed elements held as given. A relaxation has settled once its forces are under 0.12 eV/Å and the next step promises under 0.03 eV, or once they are under 0.35 eV/Å and two steps have gained under 0.03 eV.", "check_against_measurements": {"summary": "This method failed its comparison with measurements on such contacts. Against 47 published barriers of cleanly laid contacts on III–V crystals, nearly all pure metals and two on an antimony-covered face, it was 0.30 eV off (root mean square), and 0.19 eV too low on average. The difference between two contacts on one crystal was 0.22 eV off, which is worse than the 0.17 eV of predicting none, though the difference between two semiconductors under one metal did beat that. These compounds, the ordered alloys and interface energies are unchecked. So these values are this method's, and aren't known to be a real contact's.", "properties": {}}, "known_limit": "Where our DFT code holds a lanthanide's 4f shell in the core, it uses pslibrary's PAW files with an added f projector. That projector was set by agreement with VASP, so a repeat in VASP isn't wholly independent.", "notes": ["the 4f electrons of Gd are held in the core, as for a trivalent atom", "every interface is clean and at 0 K; the search lets the outer 3 to 4 Å of each crystal mix, which for a reactive metal can take up most or all of the contact, as that may be only 11 Å thick", "the search is short and can miss the lowest arrangement, and the barriers have no image lowering or band bending", "the k-mesh is shifted to leave out the zone's centre, so states at a band's very edge aren't sampled; a negative barrier means that the Fermi level lies in the band, and its size is rough", "VASP supplied the band edges' small steps from the k-mesh to the true extrema, and the spin–orbit shift", "the learned potential was given Y in place of Gd", "the two mixed elements' chemical potentials differ as the energies of formation of InP and GaP do, or as nearly as the contact allows", "InGaP₂ is an ordered crystal, which stands for the alloy with equal parts"], "caution": "Some of these results are doubtful; see the notes after them.", "electron_barrier_eV": 0.5, "hole_barrier_eV": 1.23, "hse06_band_gap_eV": 1.73, "interface_energy_J_per_m2": 0.46, "interface_energy_with_no_reservoir_J_per_m2": 1.53, "values_are": "means over the cells", "cells_without_a_result": 0, "barrier_standard_error_eV": 0.32, "barrier_standard_error_is": "from these cells' scatter", "chemical_potentials_against_the_elements_eV": {"In": -0.35, "Ga": -0.64, "P": -0.35, "Gd": -1.75, "B": -0.29}, "cells": [{"contact_face": "(100)", "contact_strains_percent": [-2.3, -2.3], "area_angstrom2": 64.1, "formula": "B72Ga16Gd16In16P36", "electron_barrier_eV": 0.18, "hole_barrier_eV": 1.55, "interface_energy_J_per_m2": 0.42, "rough_electron_barriers_at_the_semiconductors_upper_and_lower_faces_from_the_field_in_its_middle_eV": [-0.21, 0.57], "k_mesh": [4, 4, 1], "largest_force_eV_per_angstrom": 0.07, "relaxation_settled": true, "thickest_mixed_layer_angstrom": 0.0, "contact_atoms": 88, "contact_atoms_over_3.6_angstrom_from_the_semiconductors": 40, "structure_from_the_learned_potential": {"lattice_angstrom": [[8.004, 0.0, 0.0], [0.0, 8.004, 0.0], [-0.527, 4.002, 37.419]], "species": ["B", "B", "B", "B", "B", "B", "B", "B", "B", "B", "B", "B", "B", "B", "B", "B", "B", "B", "B", "B", "B", "B", "B", "B", "Gd", "Gd", "Gd", "Gd", "P", "P", "P", "P", "In", "In", "In", "In", "P", "P", "P", "P", "Ga", "Ga", "Ga", "Ga", "P", "P", "P", "P", "In", "In", "In", "In", "P", "P", "P", "P", "Ga", "Ga", "Ga", "Ga", "P", "P", "P", "P", "In", "In", "In", "In", "P", "P", "P", "P", "Ga", "Ga", "Ga", "Ga", "P", "P", "P", "P", "In", "In", "In", "In", "P", "P", "P", "P", "Ga", "Ga", "Ga", "Ga", "P", "P", "P", "P", "Gd", "Gd", "Gd", "Gd", "B", "B", "B", "B", "B", "B", "B", "B", "B", "B", "B", "B", "B", "B", "B", "B", "B", "B", "B", "B", "B", "B", "B", "B", "Gd", "Gd", "Gd", "Gd", "B", "B", "B", "B", "B", "B", "B", "B", "B", "B", "B", "B", "B", "B", "B", "B", "B", "B", "B", "B", "B", "B", "B", "B", "Gd", "Gd", "Gd", "Gd"], "cartesian_positions_angstrom": [[2.526, 3.986, -15.835], [2.526, -0.016, -15.835], [6.528, 3.986, -15.834], [6.528, -0.016, -15.835], [3.73, 3.986, -14.612], [7.732, -0.016, -14.612], [7.732, 3.986, -14.612], [6.531, 2.779, -14.61], [3.73, -0.016, -14.612], [2.529, 2.78, -14.61], [2.529, 6.782, -14.61], [6.531, 6.781, -14.61], [5.32, 3.986, -14.614], [1.318, 3.986, -14.614], [1.318, -0.016, -14.614], [5.32, -0.016, -14.614], [2.53, 5.192, -14.612], [2.53, 1.19, -14.612], [6.532, 1.19, -14.612], [6.532, 5.192, -14.612], [6.514, 3.985, -13.336], [6.514, -0.017, -13.336], [2.512, 3.986, -13.336], [2.512, -0.016, -13.336], [4.564, 1.988, -12.95], [0.562, 1.988, -12.95], [4.564, 5.99, -12.95], [0.562, 5.99, -12.95], [6.788, 8.0, -11.442], [6.788, 3.998, -11.442], [2.786, -0.004, -11.442], [2.786, 3.998, -11.442], [5.953, 6.007, -9.897], [5.952, 2.005, -9.897], [1.951, 2.005, -9.897], [1.951, 6.007, -9.897], [3.966, 2.007, -8.346], [3.966, 6.009, -8.346], [7.968, 2.007, -8.346], [7.968, 6.009, -8.346], [0.004, 0.007, -7.012], [0.004, 4.009, -7.012], [4.007, 8.011, -7.011], [4.007, 4.009, -7.011], [6.006, -0.001, -5.739], [6.006, 4.002, -5.739], [2.004, 8.004, -5.74], [2.004, 4.002, -5.74], [6.003, 6.003, -4.164], [6.003, 2.001, -4.164], [2.001, 6.003, -4.164], [2.001, 2.001, -4.164], [8.004, 6.003, -2.616], [0.0, 2.001, -2.616], [4.002, 6.003, -2.616], [4.002, 2.001, -2.616], [0.0, 0.0, -1.308], [0.0, 4.002, -1.308], [4.002, 8.004, -1.308], [4.002, 4.002, -1.308], [6.003, 0.0, 0.0], [6.003, 4.002, 0.0], [2.001, 8.004, 0.0], [2.001, 4.002, 0.0], [6.003, 6.003, 1.549], [6.003, 2.001, 1.549], [2.001, 6.003, 1.549], [2.001, 2.001, 1.549], [8.004, 6.003, 3.098], [0.0, 2.001, 3.098], [4.002, 6.003, 3.098], [4.002, 2.001, 3.098], [0.0, 0.0, 4.406], [0.0, 4.002, 4.406], [4.002, 8.004, 4.406], [4.002, 4.002, 4.406], [6.004, 0.003, 5.734], [6.004, 4.005, 5.734], [2.002, 7.99, 5.733], [2.002, 3.988, 5.733], [1.998, 1.986, 7.243], [1.998, 5.988, 7.243], [6.0, 6.009, 7.244], [6.0, 2.007, 7.244], [8.001, 5.99, 8.83], [3.998, 5.988, 8.83], [8.001, 1.988, 8.83], [3.998, 1.986, 8.83], [7.998, 7.992, 10.114], [3.991, 7.989, 10.114], [3.991, 3.987, 10.114], [7.998, 3.99, 10.114], [1.992, 0.23, 11.489], [1.992, 4.232, 11.489], [5.995, 7.755, 11.489], [5.995, 3.753, 11.489], [3.994, 5.981, 13.018], [3.995, 1.979, 13.018], [7.992, 5.982, 13.02], [7.992, 1.98, 13.02], [1.994, 3.968, 13.391], [1.994, 7.97, 13.391], [5.997, 3.997, 13.392], [5.997, -0.005, 13.392], [5.997, 5.202, 14.659], [5.997, 1.2, 14.659], [0.789, 7.978, 14.66], [4.791, 7.993, 14.661], [0.789, 3.976, 14.66], [4.791, 3.991, 14.661], [1.994, 6.766, 14.66], [1.994, 2.764, 14.66], [3.2, 7.978, 14.662], [3.2, 3.976, 14.662], [7.202, 7.992, 14.663], [7.202, 3.99, 14.663], [1.995, 5.176, 14.672], [1.995, 1.174, 14.672], [5.996, 6.792, 14.676], [5.996, 2.79, 14.676], [1.995, 7.976, 15.888], [1.995, 3.974, 15.888], [5.997, -0.007, 15.888], [5.997, 3.995, 15.888], [3.996, 5.988, 16.789], [3.996, 1.986, 16.789], [7.998, 5.987, 16.79], [7.998, 1.985, 16.79], [5.998, 7.992, 17.503], [5.998, 3.99, 17.503], [1.996, 7.982, 17.502], [1.996, 3.98, 17.502], [4.791, 7.988, 18.737], [4.791, 3.986, 18.737], [0.789, 7.985, 18.736], [0.789, 3.983, 18.736], [5.998, 1.192, 18.738], [5.998, 5.194, 18.738], [1.996, 1.187, 18.735], [1.997, 5.189, 18.735], [7.205, 7.988, 18.739], [7.205, 3.986, 18.739], [3.203, 7.986, 18.739], [3.203, 3.983, 18.739], [5.998, 6.782, 18.738], [5.998, 2.78, 18.738], [1.996, 6.778, 18.74], [1.996, 2.776, 18.74], [5.998, 7.988, 19.971], [5.998, 3.986, 19.971], [1.996, 7.986, 19.971], [1.996, 3.984, 19.971], [3.997, 5.988, 20.733], [3.997, 1.986, 20.733], [7.999, 5.988, 20.733], [7.999, 1.986, 20.733]]}, "structure_relaxed_in_r2scan": {"lattice_angstrom": [[8.004, 0.0, 0.0], [0.0, 8.004, 0.0], [-0.967, 3.976, 37.717]], "species": ["B", "B", "B", "B", "B", "B", "B", "B", "B", "B", "B", "B", "B", "B", "B", "B", "B", "B", "B", "B", "B", "B", "B", "B", "Gd", "Gd", "Gd", "Gd", "P", "P", "P", "P", "In", "In", "In", "In", "P", "P", "P", "P", "Ga", "Ga", "Ga", "Ga", "P", "P", "P", "P", "In", "In", "In", "In", "P", "P", "P", "P", "Ga", "Ga", "Ga", "Ga", "P", "P", "P", "P", "In", "In", "In", "In", "P", "P", "P", "P", "Ga", "Ga", "Ga", "Ga", "P", "P", "P", "P", "In", "In", "In", "In", "P", "P", "P", "P", "Ga", "Ga", "Ga", "Ga", "P", "P", "P", "P", "Gd", "Gd", "Gd", "Gd", "B", "B", "B", "B", "B", "B", "B", "B", "B", "B", "B", "B", "B", "B", "B", "B", "B", "B", "B", "B", "B", "B", "B", "B", "Gd", "Gd", "Gd", "Gd", "B", "B", "B", "B", "B", "B", "B", "B", "B", "B", "B", "B", "B", "B", "B", "B", "B", "B", "B", "B", "B", "B", "B", "B", "Gd", "Gd", "Gd", "Gd"], "cartesian_positions_angstrom": [[3.02, 3.999, -15.961], [3.02, -0.003, -15.961], [7.022, 3.999, -15.961], [7.022, -0.003, -15.961], [4.232, 3.999, -14.726], [8.234, -0.003, -14.726], [8.234, 3.999, -14.726], [7.036, 2.796, -14.722], [4.232, -0.003, -14.726], [3.034, 2.796, -14.722], [3.034, 6.798, -14.722], [7.036, 6.798, -14.722], [5.826, 3.999, -14.716], [1.824, 3.999, -14.716], [1.824, -0.003, -14.716], [5.826, -0.003, -14.716], [3.034, 5.202, -14.722], [3.034, 1.2, -14.722], [7.036, 1.201, -14.722], [7.036, 5.203, -14.722], [7.018, 3.999, -13.427], [7.018, -0.003, -13.427], [3.016, 3.999, -13.427], [3.016, -0.003, -13.427], [5.098, 1.998, -12.964], [1.096, 1.998, -12.964], [5.098, 6.0, -12.964], [1.096, 6.0, -12.964], [7.236, 8.003, -11.548], [7.236, 4.001, -11.548], [3.234, -0.003, -11.548], [3.234, 3.999, -11.548], [6.044, 6.003, -9.98], [6.044, 2.001, -9.981], [2.042, 2.0, -9.981], [2.042, 6.002, -9.981], [4.021, 2.001, -8.345], [4.021, 6.003, -8.344], [8.024, 2.001, -8.346], [8.024, 6.003, -8.344], [-0.002, 0.0, -7.03], [-0.002, 4.002, -7.03], [4.001, 8.004, -7.029], [4.001, 4.002, -7.029], [6.0, -0.0, -5.71], [6.0, 4.002, -5.71], [1.997, 8.004, -5.712], [1.997, 4.003, -5.712], [6.003, 6.003, -4.164], [6.003, 2.001, -4.164], [2.001, 6.003, -4.164], [2.001, 2.001, -4.164], [8.004, 6.003, -2.616], [0.0, 2.001, -2.616], [4.002, 6.003, -2.616], [4.002, 2.001, -2.616], [0.0, 0.0, -1.308], [0.0, 4.002, -1.308], [4.002, 8.004, -1.308], [4.002, 4.002, -1.308], [6.003, 0.0, 0.0], [6.003, 4.002, 0.0], [2.001, 8.004, 0.0], [2.001, 4.002, 0.0], [6.003, 6.003, 1.549], [6.003, 2.001, 1.549], [2.001, 6.003, 1.549], [2.001, 2.001, 1.549], [8.004, 6.003, 3.098], [0.0, 2.001, 3.098], [4.002, 6.003, 3.098], [4.002, 2.001, 3.098], [0.0, 0.0, 4.406], [0.0, 4.002, 4.406], [4.002, 8.004, 4.406], [4.002, 4.002, 4.406], [6.003, 0.004, 5.732], [6.003, 4.006, 5.732], [2.001, 8.007, 5.732], [2.001, 4.005, 5.732], [1.999, 2.006, 7.283], [1.999, 6.008, 7.283], [6.001, 6.007, 7.282], [6.001, 2.005, 7.282], [8.002, 6.007, 8.854], [4.0, 6.006, 8.854], [8.002, 2.005, 8.854], [4.0, 2.004, 8.854], [8.006, 8.008, 10.175], [4.006, 8.006, 10.175], [4.006, 4.004, 10.175], [8.006, 4.006, 10.175], [2.001, -0.037, 11.6], [2.001, 3.965, 11.6], [6.002, 7.975, 11.6], [6.002, 3.973, 11.6], [3.996, 5.969, 13.097], [3.996, 1.967, 13.097], [7.998, 5.969, 13.097], [7.998, 1.967, 13.097], [2.004, 3.971, 13.49], [2.004, 7.973, 13.49], [6.006, 3.972, 13.49], [6.006, -0.03, 13.49], [6.004, 5.175, 14.787], [6.004, 1.173, 14.787], [0.798, 7.973, 14.776], [4.8, 7.97, 14.777], [0.798, 3.971, 14.776], [4.8, 3.968, 14.777], [2.002, 6.768, 14.786], [2.002, 2.766, 14.786], [3.205, 7.973, 14.774], [3.205, 3.971, 14.774], [7.207, 7.97, 14.774], [7.207, 3.968, 14.774], [2.002, 5.178, 14.786], [2.002, 1.176, 14.786], [6.004, 6.765, 14.785], [6.004, 2.763, 14.785], [2.004, 7.974, 16.029], [2.004, 3.972, 16.029], [6.006, -0.032, 16.029], [6.006, 3.97, 16.029], [4.0, 5.972, 16.64], [4.0, 1.97, 16.64], [8.002, 5.97, 16.64], [8.002, 1.968, 16.64], [6.017, 7.974, 17.66], [6.017, 3.972, 17.66], [2.015, 7.974, 17.66], [2.015, 3.972, 17.66], [4.822, 7.974, 18.904], [4.822, 3.972, 18.904], [0.82, 7.975, 18.904], [0.82, 3.973, 18.904], [6.028, 1.174, 18.89], [6.028, 5.176, 18.89], [2.026, 1.174, 18.89], [2.026, 5.176, 18.89], [7.231, 7.974, 18.889], [7.231, 3.972, 18.889], [3.229, 7.975, 18.889], [3.229, 3.973, 18.889], [6.028, 6.771, 18.891], [6.028, 2.769, 18.891], [2.026, 6.771, 18.89], [2.026, 2.769, 18.89], [6.036, 7.975, 20.124], [6.036, 3.973, 20.124], [2.034, 7.975, 20.124], [2.034, 3.973, 20.124], [4.05, 5.974, 21.108], [4.05, 1.972, 21.108], [8.051, 5.974, 21.108], [8.051, 1.972, 21.108]]}}, {"contact_face": "(100)", "contact_strains_percent": [-2.3, -2.3], "area_angstrom2": 80.1, "formula": "B90Ga20Gd20In20P46", "electron_barrier_eV": 0.82, "hole_barrier_eV": 0.92, "interface_energy_J_per_m2": 0.5, "rough_electron_barriers_at_the_semiconductors_upper_and_lower_faces_from_the_field_in_its_middle_eV": [0.93, 0.71], "k_mesh": [4, 4, 1], "largest_force_eV_per_angstrom": 0.09, "relaxation_settled": true, "thickest_mixed_layer_angstrom": 0.0, "contact_atoms": 110, "contact_atoms_over_3.6_angstrom_from_the_semiconductors": 55, "structure_from_the_learned_potential": {"lattice_angstrom": [[4.002, 8.004, 0.0], [-8.004, 4.002, 0.0], [-0.65, -0.767, 38.284]], "species": ["B", "B", "B", "B", "B", "B", "B", "B", "B", "B", "B", "B", "B", "B", "B", "B", "B", "B", "B", "B", "B", "B", "B", "B", "B", "B", "B", "B", "B", "B", "Gd", "Gd", "Gd", "Gd", "Gd", "P", "P", "P", "P", "P", "P", "In", "In", "In", "In", "In", "P", "P", "P", "P", "P", "Ga", "Ga", "Ga", "Ga", "Ga", "P", "P", "P", "P", "P", "In", "In", "In", "In", "In", "P", "P", "P", "P", "P", "Ga", "Ga", "Ga", "Ga", "Ga", "P", "P", "P", "P", "P", "In", "In", "In", "In", "In", "P", "P", "P", "P", "P", "Ga", "Ga", "Ga", "Ga", "Ga", "P", "P", "P", "P", "P", "In", "In", "In", "In", "In", "P", "P", "P", "P", "P", "Ga", "Ga", "Ga", "Ga", "Ga", "P", "P", "P", "P", "P", "Gd", "Gd", "Gd", "Gd", "Gd", "B", "B", "B", "B", "B", "B", "B", "B", "B", "B", "B", "B", "B", "B", "B", "B", "B", "B", "B", "B", "B", "B", "B", "B", "B", "B", "B", "B", "B", "B", "Gd", "Gd", "Gd", "Gd", "Gd", "B", "B", "B", "B", "B", "B", "B", "B", "B", "B", "B", "B", "B", "B", "B", "B", "B", "B", "B", "B", "B", "B", "B", "B", "B", "B", "B", "B", "B", "B", "Gd", "Gd", "Gd", "Gd", "Gd"], "cartesian_positions_angstrom": [[-0.551, 4.369, -16.428], [-3.753, 1.954, -16.405], [-2.967, 7.602, -16.373], [-6.196, 5.186, -16.377], [2.649, 6.788, -16.325], [-1.279, 5.341, -15.223], [0.161, 3.419, -15.195], [-4.491, 2.948, -15.204], [-2.234, 6.61, -15.186], [0.405, 5.093, -15.192], [-5.451, 4.227, -15.18], [-5.206, 5.913, -15.175], [-1.992, 8.3, -15.159], [-1.526, 3.65, -15.199], [-0.723, 9.265, -15.165], [-3.923, 6.859, -15.156], [1.685, 6.04, -15.12], [-2.807, 2.698, -15.174], [-6.892, 6.154, -15.136], [-4.625, 9.814, -15.102], [-3.666, 8.539, -15.11], [3.603, 7.501, -15.092], [0.957, 9.022, -15.118], [-7.136, 4.469, -15.106], [1.917, 7.736, -15.081], [-0.565, 4.386, -13.96], [-2.912, 7.521, -13.874], [-6.163, 5.226, -13.873], [2.651, 6.718, -13.842], [-3.806, 2.029, -13.864], [-3.41, 4.729, -13.446], [-0.2, 7.244, -13.379], [-1.11, 1.662, -13.287], [-2.388, 10.416, -13.276], [-5.6, 7.884, -13.176], [-0.214, 4.443, -12.108], [-5.856, 5.032, -12.003], [3.026, 6.717, -11.964], [-2.854, 7.717, -11.959], [1.474, 8.137, -11.353], [-2.119, 3.854, -11.184], [-1.959, 10.193, -10.184], [-6.016, 6.589, -9.906], [-2.094, 6.036, -9.875], [2.08, 5.438, -9.8], [-2.001, 1.864, -9.579], [0.0, 6.039, -8.411], [-3.892, 9.995, -8.379], [-4.072, 6.028, -8.332], [0.101, 1.981, -8.292], [-0.12, 10.011, -8.291], [-4.022, 4.008, -7.017], [-3.968, 8.034, -7.018], [0.034, -0.052, -7.025], [-0.034, 4.035, -7.029], [-0.002, 8.008, -7.02], [-5.998, 4.0, -5.699], [1.999, 4.019, -5.737], [2.014, 8.001, -5.735], [-2.014, 4.006, -5.722], [-1.989, 7.991, -5.704], [-2.001, 10.005, -4.164], [-6.003, 6.003, -4.164], [2.001, 6.003, -4.164], [-2.001, 2.001, -4.164], [-2.001, 6.003, -4.164], [0.0, 10.005, -2.616], [-4.002, 6.003, -2.616], [-4.002, 10.005, -2.616], [0.0, 2.001, -2.616], [0.0, 6.003, -2.616], [-4.002, 4.002, -1.308], [-4.002, 8.004, -1.308], [0.0, 0.0, -1.308], [0.0, 4.002, -1.308], [0.0, 8.004, -1.308], [-6.003, 4.002, 0.0], [2.001, 4.002, 0.0], [2.001, 8.004, 0.0], [-2.001, 4.002, 0.0], [-2.001, 8.004, 0.0], [-2.001, 10.005, 1.549], [-6.003, 6.003, 1.549], [2.001, 6.003, 1.549], [-2.001, 2.001, 1.549], [-2.001, 6.003, 1.549], [0.0, 10.005, 3.098], [-4.002, 6.003, 3.098], [-4.002, 10.005, 3.098], [0.0, 2.001, 3.098], [0.0, 6.003, 3.098], [-4.002, 4.002, 4.406], [-4.002, 8.004, 4.406], [0.0, 0.0, 4.406], [0.0, 4.002, 4.406], [0.0, 8.004, 4.406], [-6.018, 3.891, 5.691], [1.997, 4.017, 5.711], [2.006, 7.977, 5.709], [-1.985, 4.101, 5.692], [-2.0, 7.999, 5.742], [-1.989, 2.067, 7.133], [-6.014, 5.924, 7.136], [2.0, 5.998, 7.323], [-1.934, 6.048, 7.372], [-2.069, 9.952, 7.374], [-3.927, 2.033, 8.719], [-4.074, 5.944, 8.723], [-0.001, 1.989, 8.691], [0.056, 6.058, 9.021], [-4.06, 9.928, 9.025], [3.438, 8.088, 10.045], [0.558, 3.895, 10.044], [-4.825, 7.788, 10.069], [0.818, 8.19, 10.074], [-3.995, 3.985, 10.172], [-1.223, 3.464, 11.763], [-6.803, 4.514, 11.778], [-0.554, 9.191, 11.854], [-3.458, 6.807, 11.864], [1.99, 5.999, 11.976], [-4.015, 3.988, 13.034], [2.366, 8.769, 13.042], [1.623, 3.239, 13.046], [-3.219, 9.571, 13.105], [-0.795, 6.43, 13.107], [-1.153, 3.62, 13.664], [-6.874, 4.381, 13.681], [-0.386, 9.135, 13.729], [-3.638, 6.868, 13.738], [1.991, 6.004, 13.828], [-2.165, 2.882, 14.912], [-5.859, 5.12, 14.925], [-1.931, 4.572, 14.921], [-6.093, 3.432, 14.936], [-1.127, 10.161, 14.946], [-2.896, 5.847, 14.957], [-4.584, 6.083, 14.961], [-3.44, 1.92, 14.952], [0.466, 1.361, 14.966], [-0.484, 2.641, 14.958], [-0.242, 4.329, 14.968], [-3.78, 11.677, 14.985], [-4.34, 7.774, 15.023], [-1.371, 8.477, 15.013], [-2.651, 7.53, 15.02], [0.32, 8.234, 15.021], [1.028, 5.28, 15.059], [2.953, 6.723, 15.064], [1.271, 6.964, 15.069], [-5.292, 9.043, 15.071], [-1.229, 3.606, 16.166], [-6.79, 4.402, 16.184], [-0.403, 9.239, 16.207], [-3.62, 6.775, 16.219], [1.99, 6.001, 16.287], [-0.791, 6.418, 17.028], [-3.191, 9.608, 17.021], [-1.586, 0.808, 16.998], [-3.988, 4.008, 16.962], [1.609, 3.208, 17.016], [-1.221, 3.616, 17.788], [-3.624, 6.797, 17.835], [1.99, 6.003, 17.887], [-0.412, 9.223, 17.819], [-6.801, 4.401, 17.812], [-1.938, 4.571, 19.031], [-4.339, 7.774, 19.066], [1.265, 6.973, 19.091], [-1.135, 10.176, 19.056], [0.464, 1.369, 19.03], [-2.179, 2.882, 19.023], [-4.582, 6.085, 19.071], [1.021, 5.284, 19.099], [-1.378, 8.485, 19.041], [-3.78, 11.687, 19.048], [-0.251, 4.33, 19.033], [-2.652, 7.532, 19.054], [2.952, 6.731, 19.095], [-3.449, 1.929, 19.042], [-5.854, 5.13, 19.06], [-0.491, 2.642, 19.016], [-2.893, 5.843, 19.067], [-5.293, 9.046, 19.107], [0.312, 8.245, 19.042], [-6.093, 3.443, 19.063], [-1.212, 3.597, 20.247], [-3.614, 6.817, 20.294], [1.988, 6.018, 20.337], [-0.404, 9.2, 20.272], [-6.835, 4.417, 20.284], [-0.805, 6.434, 21.088], [-3.152, 9.623, 21.102], [-1.625, 0.821, 21.108], [-3.994, 3.975, 21.055], [1.609, 3.222, 21.132]]}, "structure_relaxed_in_r2scan": {"lattice_angstrom": [[4.002, 8.004, 0.0], [-8.004, 4.002, 0.0], [-0.684, -0.775, 38.494]], "species": ["B", "B", "B", "B", "B", "B", "B", "B", "B", "B", "B", "B", "B", "B", "B", "B", "B", "B", "B", "B", "B", "B", "B", "B", "B", "B", "B", "B", "B", "B", "Gd", "Gd", "Gd", "Gd", "Gd", "P", "P", "P", "P", "P", "P", "In", "In", "In", "In", "In", "P", "P", "P", "P", "P", "Ga", "Ga", "Ga", "Ga", "Ga", "P", "P", "P", "P", "P", "In", "In", "In", "In", "In", "P", "P", "P", "P", "P", "Ga", "Ga", "Ga", "Ga", "Ga", "P", "P", "P", "P", "P", "In", "In", "In", "In", "In", "P", "P", "P", "P", "P", "Ga", "Ga", "Ga", "Ga", "Ga", "P", "P", "P", "P", "P", "In", "In", "In", "In", "In", "P", "P", "P", "P", "P", "Ga", "Ga", "Ga", "Ga", "Ga", "P", "P", "P", "P", "P", "Gd", "Gd", "Gd", "Gd", "Gd", "B", "B", "B", "B", "B", "B", "B", "B", "B", "B", "B", "B", "B", "B", "B", "B", "B", "B", "B", "B", "B", "B", "B", "B", "B", "B", "B", "B", "B", "B", "Gd", "Gd", "Gd", "Gd", "Gd", "B", "B", "B", "B", "B", "B", "B", "B", "B", "B", "B", "B", "B", "B", "B", "B", "B", "B", "B", "B", "B", "B", "B", "B", "B", "B", "B", "B", "B", "B", "Gd", "Gd", "Gd", "Gd", "Gd"], "cartesian_positions_angstrom": [[-0.516, 4.364, -16.513], [-3.699, 1.976, -16.501], [-2.921, 7.602, -16.473], [-6.13, 5.187, -16.478], [2.692, 6.778, -16.46], [-1.236, 5.344, -15.3], [0.213, 3.42, -15.274], [-4.436, 2.94, -15.249], [-2.196, 6.606, -15.272], [0.449, 5.101, -15.26], [-5.392, 4.222, -15.243], [-5.156, 5.919, -15.251], [-1.938, 8.305, -15.244], [-1.477, 3.648, -15.243], [-0.664, 9.257, -15.246], [-3.877, 6.864, -15.239], [1.733, 6.041, -15.236], [-2.754, 2.696, -15.224], [-6.843, 6.156, -15.229], [-4.58, 9.816, -15.208], [-3.622, 8.544, -15.192], [3.666, 7.502, -15.246], [1.014, 9.022, -15.223], [-7.084, 4.468, -15.221], [1.972, 7.745, -15.211], [-0.517, 4.384, -14.03], [-2.859, 7.541, -13.958], [-6.114, 5.224, -13.964], [2.699, 6.771, -13.984], [-3.745, 1.98, -13.925], [-3.365, 4.756, -13.471], [-0.112, 7.237, -13.429], [-0.994, 1.542, -13.301], [-2.364, 10.376, -13.288], [-5.567, 7.909, -13.2], [-0.185, 4.479, -12.172], [-6.014, 5.049, -12.072], [3.047, 6.662, -12.13], [-2.887, 7.585, -12.044], [1.478, 7.891, -11.179], [-2.037, 3.807, -11.215], [-1.927, 10.14, -10.217], [-6.0, 6.736, -9.976], [-2.115, 5.947, -9.861], [1.986, 5.613, -9.696], [-1.94, 1.824, -9.614], [-0.088, 6.018, -8.311], [-3.873, 10.006, -8.393], [-4.108, 6.039, -8.359], [0.147, 1.988, -8.314], [-0.09, 9.993, -8.332], [-4.033, 3.999, -7.047], [-3.98, 8.038, -7.035], [0.05, -0.041, -7.038], [-0.055, 3.995, -7.004], [-0.014, 8.022, -7.001], [-5.992, 3.997, -5.705], [1.991, 4.016, -5.735], [2.022, 8.004, -5.742], [-2.042, 3.998, -5.719], [-2.008, 8.003, -5.702], [-2.001, 10.005, -4.164], [-6.003, 6.003, -4.164], [2.001, 6.003, -4.164], [-2.001, 2.001, -4.164], [-2.001, 6.003, -4.164], [0.0, 10.005, -2.616], [-4.002, 6.003, -2.616], [-4.002, 10.005, -2.616], [0.0, 2.001, -2.616], [0.0, 6.003, -2.616], [-4.002, 4.002, -1.308], [-4.002, 8.004, -1.308], [0.0, 0.0, -1.308], [0.0, 4.002, -1.308], [0.0, 8.004, -1.308], [-6.003, 4.002, 0.0], [2.001, 4.002, 0.0], [2.001, 8.004, 0.0], [-2.001, 4.002, 0.0], [-2.001, 8.004, 0.0], [-2.001, 10.005, 1.549], [-6.003, 6.003, 1.549], [2.001, 6.003, 1.549], [-2.001, 2.001, 1.549], [-2.001, 6.003, 1.549], [0.0, 10.005, 3.098], [-4.002, 6.003, 3.098], [-4.002, 10.005, 3.098], [0.0, 2.001, 3.098], [0.0, 6.003, 3.098], [-4.002, 4.002, 4.406], [-4.002, 8.004, 4.406], [0.0, 0.0, 4.406], [0.0, 4.002, 4.406], [0.0, 8.004, 4.406], [-6.018, 3.901, 5.696], [1.995, 4.016, 5.712], [2.007, 7.988, 5.712], [-1.986, 4.102, 5.696], [-2.002, 8.003, 5.738], [-1.987, 2.073, 7.14], [-6.017, 5.929, 7.143], [2.0, 6.002, 7.314], [-1.928, 6.055, 7.364], [-2.078, 9.952, 7.363], [-3.938, 2.038, 8.714], [-4.067, 5.964, 8.72], [-0.001, 1.999, 8.703], [0.062, 6.07, 9.014], [-4.066, 9.937, 9.015], [3.434, 8.093, 10.035], [0.564, 3.911, 10.034], [-4.813, 7.805, 10.07], [0.805, 8.204, 10.068], [-4.004, 3.998, 10.111], [-1.216, 3.519, 11.82], [-6.802, 4.503, 11.826], [-0.532, 9.237, 11.883], [-3.486, 6.777, 11.894], [1.993, 6.006, 11.998], [-4.01, 4.004, 12.974], [2.369, 8.787, 13.024], [1.618, 3.22, 13.031], [-3.235, 9.596, 13.137], [-0.778, 6.415, 13.13], [-1.145, 3.62, 13.722], [-6.865, 4.391, 13.73], [-0.386, 9.149, 13.764], [-3.628, 6.864, 13.775], [1.998, 6.004, 13.856], [-2.158, 2.885, 14.961], [-5.856, 5.127, 14.97], [-1.924, 4.578, 14.977], [-6.09, 3.431, 14.982], [-1.12, 10.165, 14.986], [-2.893, 5.847, 14.992], [-4.582, 6.085, 15.01], [-3.431, 1.924, 14.997], [0.468, 1.365, 15.021], [-0.477, 2.644, 15.014], [-0.236, 4.335, 15.02], [-3.776, 11.682, 15.027], [-4.337, 7.775, 15.058], [-1.364, 8.477, 15.047], [-2.647, 7.534, 15.054], [0.327, 8.239, 15.046], [1.034, 5.286, 15.09], [2.959, 6.727, 15.089], [1.277, 6.968, 15.094], [-5.287, 9.047, 15.097], [-1.222, 3.61, 16.232], [-6.789, 4.399, 16.244], [-0.396, 9.232, 16.258], [-3.614, 6.783, 16.272], [1.997, 6.008, 16.329], [-0.805, 6.422, 17.013], [-3.191, 9.596, 17.0], [-1.597, 0.8, 17.003], [-4.004, 4.006, 16.92], [1.6, 3.214, 17.046], [-1.21, 3.614, 17.874], [-3.609, 6.799, 17.91], [2.002, 6.006, 17.949], [-0.402, 9.216, 17.892], [-6.792, 4.4, 17.892], [-1.928, 4.571, 19.125], [-4.329, 7.771, 19.148], [1.277, 6.972, 19.166], [-1.123, 10.174, 19.137], [0.473, 1.366, 19.122], [-2.166, 2.883, 19.11], [-4.568, 6.084, 19.153], [1.033, 5.283, 19.166], [-1.364, 8.485, 19.128], [-3.767, 11.686, 19.137], [-0.241, 4.329, 19.125], [-2.641, 7.534, 19.14], [2.967, 6.728, 19.168], [-3.439, 1.93, 19.118], [-5.842, 5.131, 19.14], [-0.478, 2.643, 19.107], [-2.882, 5.843, 19.147], [-5.284, 9.043, 19.17], [0.326, 8.247, 19.127], [-6.079, 3.444, 19.14], [-1.206, 3.592, 20.347], [-3.604, 6.815, 20.383], [1.996, 6.006, 20.403], [-0.391, 9.21, 20.362], [-6.815, 4.412, 20.372], [-0.795, 6.453, 21.259], [-3.152, 9.609, 21.318], [-1.644, 0.8, 21.34], [-4.016, 3.973, 21.269], [1.6, 3.202, 21.289]]}}], "notes_on_the_results": {"notes": ["in cells 1 and 2 the two interfaces together are rich in the semiconductor's anions, as the search could choose among a face's endings and add atoms; a real contact with fewer to draw on could have another barrier", "at electron barriers under 0.15 eV the Fermi level is inside r²SCAN's own conduction band, whose electrons may hold the barrier up", "the search could add or remove atoms at the chemical potentials given, as if from a reservoir, and the interface energy includes what that gained; had the two crystals been their only source, with pure elements left over or the alloy's proportions shifted, the same cells would give 1.53 J/m², or less if those elements reacted in turn", "along (001) this ordered alloy is a stack of pure planes, and the search tried only three of each face's four endings, so which parent compound's layer meets the contact, and a surplus of up to a plane, may come from that limit or from only a slight preference"]}, "run_times": ["structure search with the learned potential PET-MAD, 2 runs (156 to 196 atoms): 1,035 to 1,321 s each on 16 vCPUs (AMD EPYC).", "r²SCAN relaxation in our DFT code, 2 runs (156 to 196 atoms): 796 to 1,524 s each on 16 vCPUs (AMD EPYC, Intel Xeon).", "r²SCAN single point in our DFT code, 2 runs (156 to 196 atoms): 711 to 1,694 s each on 16 vCPUs (AMD EPYC, Intel Xeon)."]}